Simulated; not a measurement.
{"formula": "KMgAlCl6", "space_group": "P-31c", "property": "spin–orbit splittings at the band edges", "method": {"name": "r²SCAN with spin–orbit coupling", "program": "dft", "known_error": "In our tests on 11 semiconductors with no atom heavier than tellurium, r²SCAN's split-off energies were typically 5% under the measured ones (in Carrier and Wei, arXiv:cond-mat/0403409), while its gaps are usually too narrow, and its spin splittings have had only one test against measurement (Sakano et al., arXiv:1205.3005)."}, "notes": ["The bands, and so the gap, were made self-consistent with spin–orbit coupling, with no atom moved.", "The crystal has an inversion, which with time reversal keeps every level twofold, so no band's spins are split.", "The remaining notes are on the crystal's structure and ground state.", "The gap of a halide in r²SCAN+rVV10 is typically 25 to 35% too narrow, by our tests."], "values": {"r²SCAN_gap_without_the_coupling_eV": 6.0, "r²SCAN_gap_with_the_coupling_eV": 5.99, "valence_top_at": "M", "conduction_bottom_at": "Γ", "valence_spin_splitting_meV": 0, "valence_spin_splitting_coefficient_α_eV_Å": 0, "conduction_spin_splitting_meV": 0, "conduction_spin_splitting_coefficient_α_eV_Å": 0}, "structure": {"cell": {"a": 6.268, "c": 13.57}, "sites": [["K", "2b", 0, 0, 0], ["Mg", "2c", "1/3", "2/3", 0.25], ["Al", "2d", "2/3", "1/3", 0.25], ["Cl", "12i", 0.0187, 0.3765, 0.6501]], "relaxed_in": "r²SCAN+rVV10", "starting_structure": "a calculated one from the Alexandria database"}, "ground_state": {"method": "r²SCAN+rVV10", "program": "dft", "energy_above_hull_meV_per_atom": 43, "magnetic_order": "none"}, "notes_on_the_results": {"notes": ["Without the coupling, neither edge is a threefold level that lies clear of the other bands, so no split-off energy is given."]}, "run_times": {"this_property": ["r²SCAN single point, 2 runs (18 atoms): 15 s (32 k-points) and 21 s (108 k-points) on 4 vCPUs (Intel Xeon).", "r²SCAN single point with band energies (18 atoms, 32 k-points, bands at 38 k-points): 9 s on 16 vCPUs (Intel Xeon).", "r²SCAN single point with band energies, 2 runs (18 atoms, 32 k-points): 19 s (bands at 12 k-points) and 27 s (bands at 21 k-points) on 4 vCPUs (Intel Xeon).", "r²SCAN+SOC single point with band energies (18 atoms, 32 k-points, with a search for the band edges over many further k-points): 16 s on 16 vCPUs (Intel Xeon).", "Together these used 12 vCPU-minutes."]}}